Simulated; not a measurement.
{"formula": "Ca2VH6", "space_group": "Fm-3m", "property": "a calculation that gave no result", "of": {"calculation": "magnetocrystalline anisotropy", "settings": {"functional": "r2SCAN", "self-consistent": false}}, "method": {"name": "magnetocrystalline anisotropy, for the crystal as relaxed in r²SCAN", "program": "dft"}, "notes": ["The remaining notes are on the crystal's structure and ground state.", "r²SCAN can choose the wrong magnetic order, or give one to a crystal that really has none."], "caution": "The crystal's structure or ground state is in some doubt; see the notes after the results.", "structure": {"cell": {"a": 7.294}, "sites": [["Ca", "8c", 0.25, 0.25, 0.25], ["V", "4a", 0, 0, 0], ["H", "24e", 0.2455, 0, 0]], "relaxed_in": "r²SCAN", "starting_structure": "a calculated one from the Alexandria database"}, "ground_state": {"method": "r²SCAN", "program": "dft", "energy_above_hull_meV_per_atom": 4, "magnetic_order": "antiferromagnetic"}, "notes_on_the_results": {"notes": ["The anisotropy is not settled, since the spins' response to spin–orbit coupling could not be solved in second variation. Self-consistent runs, which don't need that response, weren't made.", "The remaining notes are on the crystal's structure and ground state.", "Without a U, the gap in r²SCAN of a compound with moments on an open d shell can be several times too narrow."]}, "run_times": {"this_calculation": ["r²SCAN single point with force-theorem magnetic anisotropy, stopped by an error (36 atoms, 32 k-points, spin-polarised): 19 s on 16 vCPUs (Intel Xeon).", "r²SCAN single point (36 atoms, 32 k-points, spin-polarised): 12 s on 4 vCPUs (AMD EPYC).", "pymatgen, Ewald sums of magnetic dipoles: 1 s on 4 vCPUs (AMD EPYC).", "Together these used 5.9 vCPU-minutes."]}}